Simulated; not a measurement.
{"formula": "C10H8Cl4O6Pb", "space_group": "C2/c", "property": "point defect", "of": {"defect": "H vacancy", "site": ["H", "8f", 0.2306, 0.4174, 0.7499]}, "method": {"name": "HSE06 supercell at one k-point, with the atoms held where r²SCAN+rVV10 left them after a search in PBEsol, and corrected for its size", "program": "VASP 6.6.1, with our DFT code for the band gap and the permittivities, and pydefect 0.10.1 for the correction"}, "notes": ["Only the nearest neighbours are listed, so longer bonds may be left out.", "In such a compound of Pb, HSE06's gap may be too wide as well as too narrow, and the levels' depths err with it.", "The remaining notes are on the crystal's structure and ground state.", "The gap in r²SCAN+rVV10 is typically 20 to 30% too narrow, by our tests."], "caution": "Some of these results are doubtful; see the notes after them.", "values": {"host_band_gap_eV": 4.68, "stable_charges": [1, 0, -1], "transition_levels": [{"charges": "+1/0", "above_valence_band_eV": 2.78, "below_conduction_band_eV": 1.89}, {"charges": "0/-1", "above_valence_band_eV": 3.47, "below_conduction_band_eV": 1.2}]}, "structure": {"cell": {"a": 12.976, "b": 15.784, "c": 7.795, "beta": 96.84}, "sites": [["Pb", "4e", 0, 0.048, 0.25], ["H", "8f", 0.1599, 0.123, 0.5217], ["H", "8f", 0.1851, 0.4113, 0.5262], ["H", "8f", 0.1924, 0.318, 0.6547], ["H", "8f", 0.2306, 0.4174, 0.7499], ["C", "8f", 0.1323, 0.1012, 0.8732], ["C", "8f", 0.1434, 0.247, 1.0047], ["C", "8f", 0.1932, 0.1788, 0.9368], ["C", "8f", 0.1999, 0.3179, 0.0673], ["C", "8f", 0.2298, 0.3786, 0.6337], ["O", "8f", 0.1007, 0.0534, 0.9851], ["O", "8f", 0.1166, 0.0873, 0.7144], ["O", "8f", 0.1659, 0.1355, 0.4002], ["Cl", "8f", 0.0116, 0.243, 1.0107], ["Cl", "8f", 0.1372, 0.4038, 0.1435]], "relaxed_in": "r²SCAN+rVV10", "starting_structure": "a measured one from the Crystallography Open Database"}, "ground_state": {"method": "r²SCAN+rVV10", "program": "our DFT code", "energy_above_hull_meV_per_atom": 291, "magnetic_order": "none"}, "notes_on_the_results": {"notes": ["Charges from +3 to −1 were calculated, in a supercell of 116 atoms whose images lie 12.4 Å apart. There, at one mean-value k-point, away from Γ, VASP relaxed ten defect structures with PBEsol, and then, with r²SCAN+rVV10, the best at each charge that the defect held. A relaxation stops, often at its first step in the second functional, once it is predicted to gain under 4 meV more in the first or 8 meV in the second, and that gain is counted. One that runs out of steps may have up to 50 meV left. The size correction (after Kumagai and Oba) uses a static permittivity of 4.3 to 5.6 by axis. Of two sites it is on the one that is lowest at a charge of +1, by 2.23 eV in PBEsol. Its other charges were started only there, and on another site its levels may differ. Of the four sites that H has, only three were calculated.", "VASP then ran HSE06 on three of the defect's structures and on the perfect cell, with the atoms held. Those are the states that were stable in r²SCAN or might become so, and the hybrid hasn't tested any other charge. The valence-band top is the perfect cell's highest level, moved by r²SCAN's step from its k-point to the true top, and the gap of 4.7 eV is HSE06's by our DFT code. These values leave out spin–orbit coupling, which narrows the ground state's gap by 0.07 eV.", "As the Fermi level rises through the gap, the defect's charge goes from +1 to 0, then −1. (+1/0) lies 2.78 eV above the valence-band top and 1.89 eV below the conduction-band bottom. (0/−1) lies 3.47 eV above the valence-band top and 1.20 eV below the conduction-band bottom.", "Counting from the valence-band top, the study from r²SCAN+rVV10's energies, in the same gap, has (+1/0) at 2.58 eV; (0/−1) at 3.52 eV.", "At a charge of +1, one O atom nearby moves 1.2 Å, and then has 1 C at 1.22 Å, and one H and one O have formed a bond of 1.02 Å. At a charge of 0, with one unpaired electron and 84% of the atoms' spin on one C and one O, one H atom nearby moves 1.3 Å, to lie between two empty sites, and then has 1 C at 1.09 Å, while 2 other H atoms move 0.7 to 1.2 Å. At a charge of −1, one O atom nearby moves 1.2 Å, and then has 1 H at 0.98 Å, while one other O atom moves 1.0 Å away from the site.", "It didn't settle on every site, so a lower one may have been missed.", "The remaining notes are on the crystal's structure and ground state.", "Its volume ends 5% smaller than in the measured structure from which it began."], "on_the_method": {"known_error": "This sort of defect wasn't checked systematically, but donors' levels deeper than 0.1 eV were 0.3 eV from measured ones on average, and anion vacancies' 0.5 eV."}}, "run_times": {"this_property": ["Our DFT code, r²SCAN single point, 2 runs (58 atoms): 10 s (12 k-points) and 22 s (54 k-points) on 16 vCPUs (AMD EPYC).", "Our DFT code, r²SCAN single point with band energies, 4 runs (58 atoms): from 14 s (12 k-points, bands at 10 k-points) to 28 s (12 k-points, bands at 47 k-points) on 16 vCPUs (AMD EPYC), summing to 79 s.", "Our DFT code, HSE06 single point with band energies (58 atoms, 8 k-points, bands at 1 k-point): 2.4 min on 32 vCPUs (AMD EPYC).", "Our DFT code, r²SCAN DFPT Γ-point phonons, permittivity and Born charges with their ground state (58 atoms, 12 k-points, further k-points of its own for the field's response): 2.6 min on 16 vCPUs (AMD EPYC).", "pydefect, finite-size charge corrections, 11 runs: 2 to 4 s each on 4 vCPUs, summing to 30 s.", "Its runs, timed or not, include those on the perfect crystal, and the semilocal search for the defect's structures."]}}